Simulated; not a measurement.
{"formula": "Hf3Si2", "space_group": "P4/mbm", "property": "Bader charges", "method": {"name": "r²SCAN, with Bader's analysis of the density", "program": "our DFT code", "known_error": "In our tests on over 100 crystals, our DFT code's and VASP's mean charges of an element differed by 0.01 e in the median, and by about 0.3 e at most, in perchlorates, where our DFT code's match a calculation with all the electrons."}, "notes": ["Sites are numbered by element in the order of the structure's list, and are given only where an element's atoms differ by 0.05 e or more.", "A Bader charge is not an oxidation state: in a salt it's usually smaller, and in an alloy it also counts how the atoms share the space.", "Our own script averages the atoms' charges, and gives any maximum of the density on a bond between two like atoms of a non-metal or metalloid to those atoms.", "Electrons between the atoms, as in an electride, count as an atom's unless the density has a maximum there.", "The values leave out spin–orbit coupling."], "values": {"mean_charges_e": {"Hf": 1.13, "Si": -1.7}, "charges_of_unlike_sites_e": {"Hf1": 0.95, "Hf2": 1.22}, "mean_basin_volumes_Å3": {"Hf": 15.9, "Si": 20.9}}, "structure": {"cell": {"a": 7.001, "c": 3.659}, "sites": [["Hf", "2a", 0, 0, 0], ["Hf", "4h", 0.1731, 0.6731, 0.5], ["Si", "4g", 0.3765, 0.8765, 0]], "relaxed_in": "r²SCAN", "starting_structure": "a calculated one from the Materials Project"}, "ground_state": {"method": "r²SCAN", "program": "our DFT code", "energy_above_hull_meV_per_atom": 0, "magnetic_order": "none"}, "run_times": {"this_property": ["Our DFT code, r²SCAN single point with Bader charges (10 atoms, 450 k-points): 25 s on 4 vCPUs (Intel Xeon)."]}}